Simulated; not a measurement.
{"formula": "RbLi3Se2", "space_group": "C2/m", "property": "orbital make-up of the electronic states", "method": {"name": "r²SCAN, with Löwdin's projections of the states", "program": "our DFT code", "known_error": "In our tests on 61 crystals, our DFT code and VASP agreed within 0.05 eV on a centre and 1 point on a share nine times in ten, but another choice of orbitals often changes a share by 10 to 60% of itself, and typically moves a centre by 0.1 eV, or by 0.3 for an early metal's d and 0.7 for a metal's p."}, "notes": ["Our DFT code projects the states on free atoms' orbitals, made orthogonal by Löwdin's method, and our own script averages over energy, so counts and shares are approximate.", "A shell's centre is the mean energy of the middle 80% of its filled states, over all its element's atoms, and its marks are the means around their 10% and 90% points. Its count includes its share of the bonds, so a formally empty shell has one too.", "Energies are from the valence-band top, and states are counted down to −17 eV. A shell may have gaps between its marks, so its centre is a mean and needn't be a level. Weight in a distant band can pull a mark far out, and the centre too.", "The shares of the highest filled and the lowest empty state are means over any states that are degenerate with them. Those within 0.3 eV can differ, since a flatter band nearby can outweigh that state.", "These states are calculated without spin–orbit coupling, which would split Rb 4p and Se 4p.", "The remaining notes are on the crystal's structure and ground state.", "The gap in r²SCAN is typically 20 to 30% too narrow, by our tests."], "caution": "Some of these results are doubtful; see the notes after them.", "structure": {"cell": {"a": 16.7, "b": 4.345, "c": 8.515, "beta": 114.63}, "sites": [["Rb", "4i", 0.1309, 0, 0.0432], ["Li", "4i", 0.0623, 0, 0.394], ["Li", "4i", 0.3111, 0, 0.5411], ["Li", "4i", 0.4018, 0, 0.3626], ["Se", "4i", 0.1976, 0, 0.6659], ["Se", "4i", 0.477, 0, 0.7352]], "relaxed_in": "r²SCAN", "starting_structure": "a calculated one, made by putting other elements into a structure from the Materials Project or the Crystallography Open Database and relaxing it with the learned potential PET-OMat"}, "values": {"filled_shells": {"Rb 4p": {"electrons_per_atom": 6.0, "centre_eV": -10.56, "lower_mark_eV": -10.9, "upper_mark_eV": -10.4}, "Se 4p": {"electrons_per_atom": 5.4, "centre_eV": -1.17, "lower_mark_eV": -2.1, "upper_mark_eV": -0.4}}, "shares_within_0.3_eV_of_the_valence_band_top_percent": {"Se 4p": 97, "the rest": 3}, "shares_within_0.3_eV_of_the_conduction_band_bottom_percent": {"Se 4p": 4, "the rest": 96}, "shares_of_the_highest_filled_state_percent": {"Se 4p": 98, "the rest": 2}, "shares_of_the_lowest_empty_state_percent": {"the rest": 100}}, "ground_state": {"method": "r²SCAN", "program": "our DFT code", "energy_above_hull_meV_per_atom": 38, "magnetic_order": "none"}, "notes_on_the_results": {"notes": ["The highest energy at which Rb 4p holds most of the states is −10.32 eV, and the next band begins 7.85 eV above that.", "The rest of the states lies in shells that aren't named, such as most elements' outer s, or in no orbital, as between the atoms. At the conduction-band bottom it is so large that the named shells are a poor description. Most metals' empty p shells aren't projected on, so their neighbours' counts and shares take in part of that weight."]}, "run_times": {"this_property": ["Our DFT code, r²SCAN single point with density of states (12 atoms, 144 k-points, 1,183-point k-mesh for the density of states): 22 s on 16 vCPUs (AMD EPYC)."]}}